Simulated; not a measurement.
{"formula": "LaY3Ru", "space_group": "Cm", "property": "relaxed structure and formation energy", "method": {"name": "r²SCAN", "program": "dft", "known_error": "On alloys and other crystals with few anions or none in our tests, it missed measured formation enthalpies by 0.05 eV per atom and volumes by 1.5% on average. Its competing phases and elements may have used any of our builds. Put on one zero, their energies agreed within 0.13 meV per atom in nine of ten, but about one magnetic run in fifty ended in another state."}, "notes": ["A learned potential took the relaxation's first steps, and DFT finished it. No distortion of lower symmetry was looked for, except any that an order of spins or orbitals brings, so the crystal may be unstable against one.", "The hull is built from a list of measured and predicted phases of these elements, in the same method. Most of those were relaxed by a learned potential and then loosely by DFT, which in a few left the potential's cell as it was.", "In our tests the cohesive energies of 22 transition metals missed by 0.4 eV per atom on average, and a compound carries its elements' errors in proportion.", "The states at the Fermi level are averaged over about 0.1 eV.", "A label such as La1 counts that element's sites, in the structure's order.", "The formation energy is relative to double hcp La, hcp Y (ferromagnetic in r²SCAN, unlike the real metal; the moments lower that metal by about 40 meV per Y atom) and hcp Ru.", "Our list of phases has no other structure of this formula, so none was compared."], "caution": "Some of these results are doubtful; see the notes after them.", "values": {"formation_energy_eV_per_atom": -0.172, "energy_above_hull_meV_per_atom": 65, "cohesive_energy_eV_per_atom": 4.69, "band_gap_eV": 0.0, "states_at_fermi_level_per_eV_per_atom": 0.83, "unenhanced_sommerfeld_coefficient_mJ_per_K2_per_mol_of_atoms": 1.95, "density_g_per_cm3": 5.72, "volume_Å3_per_atom": 29.41, "magnetic_order": "ferromagnetic", "kind_of_order_is_decided_in_this_method": false, "net_moment_μB_per_formula_unit": 0.07, "dimensions_of_bonding": 3, "is_polar": true, "nearest_neighbours_Å": {"La–Ru": 2.77, "Y–Ru": 2.79, "La–Y": 3.49}, "neighbours": {"La1": "3 Ru (2 at 2.77 and 1 at 3.53 Å, the nearest two 90° apart), 3 La (1 at 3.46 and 2 at 3.93 Å) and 8 Y at 3.62 to 3.80 Å", "La2": "2 Ru at 3.16 Å, 3 La (1 at 3.46 and 2 at 3.93 Å) and 8 Y at 3.49 to 3.94 Å", "Y1": "2 Ru at 2.89 Å (86° apart) and 8 Y at 3.33 to 3.68 Å", "Y2": "3 Ru (2 at 2.96 and 1 at 3.00 Å), 8 Y at 3.33 to 3.93 Å and 3 La (2 at 3.62 and 1 at 3.71 Å)", "Y3": "3 La (2 at 3.49 and 1 at 3.65 Å), 9 Y at 3.55 to 4.08 Å and 1 Ru at 3.58 Å", "Y4": "2 Ru at 2.79 Å (89° apart), 10 Y at 3.54 to 3.93 Å and 2 La at 3.72 Å", "Y5": "2 Ru at 2.80 Å (89° apart), 6 Y (2 at 3.57, 2 at 3.74 and 2 at 3.93 Å) and 6 La at 3.66 to 3.94 Å", "Y6": "1 Ru at 2.92 Å, 10 Y at 3.49 to 4.08 Å and 2 La at 3.63 Å", "Ru1": "4 La (2 at 2.77 and 2 at 3.16 Å) and 4 Y (2 at 2.80, 1 at 3.00 and 1 at 3.58 Å)", "Ru2": "7 Y at 2.79 to 2.96 Å and 1 La at 3.53 Å"}, "shortest_distances_of_other_pairs_Å": {"Ru–Ru": 3.93}, "lowest_mixture_of_other_formulas": [{"formula": "Y3Ru", "space_group": "Pnma", "share_of_atoms": 0.6, "formation_energy_eV_per_atom": -0.293, "structure_is_from": "the Materials Project"}, {"formula": "La4Ru", "space_group": "I4_1/amd", "share_of_atoms": 0.25, "formation_energy_eV_per_atom": -0.244, "structure_is_from": "Alexandria"}, {"formula": "Y", "share_of_atoms": 0.15}], "energy_above_that_mixture_meV_per_atom": 65}, "structure": {"cell": {"a": 12.226, "b": 3.93, "c": 13.228, "beta": 112.29}, "sites": [["La", "2a", 0, 0, 0], ["La", "2a", 0.0979, 0, 0.2818], ["Y", "2a", 0.1038, 0, 0.6116], ["Y", "2a", 0.2323, 0, 0.8831], ["Y", "2a", 0.4197, 0, 0.3756], ["Y", "2a", 0.4429, 0, 0.7464], ["Y", "2a", 0.7767, 0, 0.1364], ["Y", "2a", 0.7803, 0, 0.516], ["Ru", "2a", 0.4246, 0, 0.1069], ["Ru", "2a", 0.7764, 0, 0.7353]], "relaxed_in": "r²SCAN", "before_relaxation": {"source": "a calculated one from the Open Quantum Materials Database", "space_group": "Cm", "cell": {"a": 12.187, "b": 3.968, "c": 12.978, "beta": 112.19}, "sites": [["La", "2a", 0, 0, 0], ["La", "2a", 0.1018, 0, 0.2874], ["Y", "2a", 0.1145, 0, 0.6092], ["Y", "2a", 0.2367, 0, 0.8865], ["Y", "2a", 0.4219, 0, 0.3761], ["Y", "2a", 0.4545, 0, 0.7471], ["Y", "2a", 0.775, 0, 0.139], ["Y", "2a", 0.7911, 0, 0.5186], ["Ru", "2a", 0.4295, 0, 0.1178], ["Ru", "2a", 0.7884, 0, 0.7439]]}}, "notes_on_the_results": {"notes": ["Without a learned potential's first steps, DFT ends in a similar structure, which isn't clearly lower.", "The magnetic order is undecided, since the lowest states are too close to rank with confidence. DFT often gives a metal weak moments that the real one lacks, so this one's may not be real."]}, "run_times": {"relaxation_and_ground_state": ["The learned potential PET-MAD, first guess at the structure, which DFT may not use (10 atoms): 10 s on 4 vCPUs (AMD EPYC).", "r²SCAN single point, 5 runs (10 atoms): from 15 s (135 k-points, light settings) to 83 s (36 k-points, spin-polarised) on 4 vCPUs (AMD EPYC), summing to 3.5 min.", "r²SCAN single point, 21 runs: from 21 s (10 atoms, 320 k-points) to 2.3 min (10 atoms, 320 k-points, spin-polarised) on 16 vCPUs, summing to 19 min.", "r²SCAN relaxation, 4 runs (10 atoms): from 11 s (64 k-points, 6 steps) to 8.0 min (144 k-points, spin-polarised, 20 steps) on 16 vCPUs, summing to 9.6 min.", "r²SCAN single point with band energies (10 atoms, 320 k-points, bands at 232 k-points, spin-polarised): 2.7 min on 16 vCPUs (AMD EPYC).", "Together these used 8.6 vCPU-hours."]}}